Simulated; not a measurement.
{"title": "The residual resistivity of ZrN (rock salt) with F on sites of N, 12.0 for each 100 of all its sites, which is 24% of its N sites", "composition, at.%": {"Zr": 50.0, "N": 38.0, "F": 12.0}, "the perfect crystal": "ZrN (rock salt), Fm-3m (225)", "series": ["The residual resistivity of ZrN (rock salt) with F on sites of N", "The residual resistivity of ZrN (rock salt) with defects, about 12 for each 100 of all the crystal's sites", "The residual resistivity of nitrides with F on sites of N, about 12 for each 100 of all the crystal's sites"], "method": "The Kubo–Greenwood formula, summed by our own script on the levels and velocities of plane-wave PAW DFT in VASP 6.6.1, in r²SCAN, PBEsol and LDA, all on structures that PBEsol relaxed at 520 eV on 2×2×2 k-points. Each method has one self-consistent run on each cell, on 8 other inequivalent k-points, at 400 eV, with a Gaussian smearing of 0.1 eV and the PBE PAW datasets N, F and Zr_sv. The runs have no spin, and no moments were tried. A periodic cell conducts perfectly by itself, so each one's conductivity, as a mean over directions, was summed with an added scattering rate η of 0.1 to 0.5 eV (a Lorentzian's half width), and fitted to 1/(ρ + aη) + cη. The result is the cells' mean ρ, and the extrapolation is our own. The atoms are at rest, so it leaves out phonons, as well as grain boundaries, surfaces, spin–orbit coupling and localisation beyond the cell.", "structures found by": "Three supercells of different shapes each had 104 Zr and 104 N sites. In each, 25 random N atoms were replaced by F. Each cell was shaken and relaxed on the learned potential PET-MAD, and PBEsol then relaxed its atoms and its cell. The disorder is frozen in, and wasn't annealed. We didn't calculate whether the crystal would hold so much, or would hold it in this form, so a real film may instead have other defects, clusters or a second phase.", "our tests": "We compared about 680 of our results with about 3 defects for each 100 sites, in PBEsol, with the dilute limit by another method and program, which they needn't match exactly. In hosts with ample carriers, about 530 defects with no spin gave a median of 0.99 times that limit, with four fifths between 0.78 and 1.22 times, and all between 0.3 and 2.5. Another 70 weak scatterers, whose limit is under 5 µΩ·cm, gave 0.8 to 2.3 times, and 34 that were run with spin 0.2 to 1.9. In semimetals and other hosts with few carriers, 46 gave 0.1 to 3.3 times. That leaves out the cases that we call unresolved and ten whose guests lay in another place, and no larger amount was compared. The functionals share these errors, so their spread is no bound on them.", "lab check": "This method narrowly passed its lab check on crystals. r²SCAN (or PBEsol, for three with moments) was off by a factor of 1.32 on average, where our limit for passing is 1.35, against the measured residual resistivities of 21 crystals with 2 to 26% of vacancies or solutes. It gave 0.6 to 1.3 times the measured value, but 3.5 times for one nitride whose perfect crystal is unstable. It put in the right order all ten pairs that differ only in amount, and whose measured values differ by over 20%. None had interstitials or exchanged atoms, and none was of NiAl, TiN, Ru, Mo, Rh or Ir.", "doubts": ["Some of these results are doubtful; see the notes after them."], "results": {"r²SCAN": {"the residual resistivity, in µΩ·cm": 126, "the same from each cell alone, µΩ·cm": [127, 118, 132], "the same from η of 0.2 to 0.6 eV, µΩ·cm": 128, "the same for the perfect crystal, which should give zero, µΩ·cm": 0.1, "states at the Fermi level, per eV and atom": 0.35, "the perfect crystal's states there": 0.31}, "PBEsol": {"the residual resistivity, in µΩ·cm": 123, "the same from each cell alone, µΩ·cm": [124, 118, 129], "the same from η of 0.2 to 0.6 eV, µΩ·cm": 125, "the same for the perfect crystal, which should give zero, µΩ·cm": 0.1, "states at the Fermi level, per eV and atom": 0.37, "the perfect crystal's states there": 0.32}, "LDA": {"the residual resistivity, in µΩ·cm": 123, "the same from each cell alone, µΩ·cm": [123, 117, 128], "the same from η of 0.2 to 0.6 eV, µΩ·cm": 125, "the same for the perfect crystal, which should give zero, µΩ·cm": 0.1, "states at the Fermi level, per eV and atom": 0.38, "the perfect crystal's states there": 0.32}}, "the methods' range, as % of their mean": 2, "the resistivity over the number of defects for each 100 of all the sites, µΩ·cm": {"r²SCAN": 10, "PBEsol": 10, "LDA": 10}, "each element's rough share of the states at the Fermi level within the atoms' spheres, in r²SCAN, %": {"Zr": 87, "N": 11, "F": 2}, "the relaxed cells, in PBEsol": {"density, g/cm³": 7.07, "the perfect crystal's density, g/cm³": 7.4, "swelling over the perfect crystal with as many sites, % by volume (unsure by 0.5 points or more)": 5.8, "the largest principal strain of any cell against the perfect crystal, at equal volumes, % (unsure by up to 2 points)": 1.0, "rms move of the atoms from their sites, Å": 0.49, "shortest and typical distance from an atom of the first element to the nearest of the second, Å": {"F–F": [2.19, 2.32], "F–N": [2.37, 2.84], "F–Zr": [2.03, 2.17], "N–N": [3.04, 3.19], "N–Zr": [2.05, 2.18], "Zr–Zr": [2.84, 3.04]}}, "the first cell": {"vectors, Å": [[7.004, -9.244, 6.968], [-11.593, -6.916, -0.058], [4.633, -7.005, -11.673]], "atoms, Å": [["N", -2.34, -18.5, -4.89], ["N", -2.34, -9.26, -9.36], ["N", 7.06, -16.21, -2.47], ["N", 2.4, -11.62, -7.01], ["N", 4.64, -9.32, -6.95], ["N", -4.65, -13.91, -7.04], ["N", 2.35, -13.86, -4.72], ["N", 4.66, -11.65, -4.7], ["N", -4.62, -16.23, -4.73], ["N", 2.47, -16.3, -2.3], ["N", 4.65, -13.95, -2.41], ["N", -4.59, -9.33, -7.0], ["N", 4.71, -16.2, -0.05], ["N", 7.01, -13.93, -0.06], ["N", -2.34, -11.62, -7.08], ["N", -0.01, -9.26, -7.2], ["N", 2.35, -7.02, -6.96], ["N", -6.96, -11.61, -7.1], ["N", -2.25, -13.88, -4.65], ["N", -0.03, -11.6, -4.75], ["N", -4.67, -11.61, -4.72], ["N", 2.25, -11.67, -2.37], ["N", 4.68, -9.32, -2.33], ["N", -4.72, -13.87, -2.41], ["N", 0.07, -16.24, 0.08], ["N", 2.3, -14.0, -0.07], ["N", -4.58, -16.26, 0.01], ["N", -4.6, -6.97, -4.69], ["N", -2.29, -16.27, 2.23], ["N", 0.03, -6.99, -4.8], ["N", 2.29, -4.57, -4.78], ["N", -6.93, -9.23, -4.7], ["N", -2.33, -11.54, -2.38], ["N", 2.25, -7.13, -2.3], ["N", -2.29, -13.87, -0.04], ["N", -0.01, -11.62, -0.02], ["N", 2.36, -9.33, 0.17], ["N", 4.67, -7.04, 0.11], ["N", -4.65, -11.62, -0.04], ["N", 0.05, -13.89, 2.31], ["N", 4.66, -9.19, 2.4], ["N", -4.61, -13.94, 2.3], ["N", -6.99, -6.94, -2.37], ["N", 2.4, -13.94, 4.54], ["N", 4.69, -11.43, 4.85], ["N", -4.58, -16.11, 4.67], ["N", -4.69, -9.33, -2.37], ["N", -2.32, -6.91, -2.35], ["N", -9.27, -9.31, -2.3], ["N", -2.42, -9.28, 0.09], ["N", 0.05, -6.99, 0.04], ["N", 2.32, -4.72, 0.0], ["N", -7.06, -9.34, -0.08], ["N", -2.41, -11.58, 2.3], ["N", 0.05, -9.29, 2.38], ["N", 2.33, -6.97, 2.35], ["N", -6.93, -11.57, 2.24], ["N", -2.29, -13.89, 4.62], ["N", 0.01, -11.59, 4.58], ["N", 2.34, -9.22, 4.7], ["N", 4.66, -6.89, 4.62], ["N", 0.02, -18.55, -7.14], ["N", -7.12, -4.73, -0.12], ["N", -0.02, -20.82, -4.75], ["N", -2.3, -4.71, 0.03], ["N", 0.07, -2.33, 0.08], ["N", -2.24, -6.91, 2.34], ["N", 0.05, -4.68, 2.35], ["N", -4.65, -16.23, -9.47], ["N", 2.37, -16.25, -7.04], ["N", 4.66, -13.94, -7.03], ["N", 6.96, -11.64, -7.09], ["N", 2.35, -18.52, -4.74], ["N", 4.6, -16.22, -4.72], ["N", 6.99, -13.87, -4.67], ["N", 2.33, -9.36, -9.4], ["N", 4.55, -6.98, -9.36], ["N", -4.6, -11.66, -9.39], ["N", 0.1, -13.79, -7.02], ["F", 9.39, -14.27, -2.72], ["F", -0.88, -17.07, -3.59], ["F", 0.6, -15.23, -3.59], ["F", 6.81, -11.53, -2.61], ["F", -1.47, -15.47, -1.98], ["F", -2.15, -18.5, 0.26], ["F", 2.8, -8.93, -4.81], ["F", 4.85, -7.32, -4.97], ["F", -0.14, -13.47, -2.19], ["F", 3.75, -12.54, 1.26], ["F", 4.74, -14.37, 2.25], ["F", 7.47, -11.66, 1.81], ["F", -0.98, -8.69, -3.38], ["F", 1.08, -9.69, -3.42], ["F", 3.95, -5.89, -3.53], ["F", 1.91, -11.61, 2.33], ["F", -0.91, -3.59, -3.54], ["F", 7.59, -17.95, -4.77], ["F", 9.3, -16.08, -4.6], ["F", -5.51, -7.95, 1.16], ["F", -9.23, -6.91, 0.02], ["F", -4.43, -9.65, 2.22], ["F", -1.38, -15.22, -8.28], ["F", -2.76, -13.83, -9.72], ["F", -0.73, -10.33, -10.78], ["Zr", 6.96, -13.95, -7.01], ["Zr", 2.28, -20.7, -4.75], ["Zr", 4.52, -18.58, -4.81], ["Zr", 6.74, -16.01, -4.74], ["Zr", 9.28, -13.7, -4.88], ["Zr", 0.27, -13.78, -9.18], ["Zr", 2.45, -11.62, -9.34], ["Zr", 4.67, -9.35, -9.34], ["Zr", -2.29, -18.56, -7.16], ["Zr", 0.18, -16.21, -7.06], ["Zr", 2.39, -13.93, -7.01], ["Zr", 4.65, -11.63, -7.04], ["Zr", 0.03, -18.58, -4.88], ["Zr", 2.4, -16.23, -4.7], ["Zr", 4.64, -13.86, -4.72], ["Zr", 7.0, -11.62, -4.95], ["Zr", 0.16, -20.85, -2.45], ["Zr", 2.45, -18.59, -2.41], ["Zr", 4.68, -16.28, -2.38], ["Zr", 6.85, -14.01, -2.34], ["Zr", -4.86, -13.92, -9.23], ["Zr", -2.38, -11.47, -9.44], ["Zr", 0.05, -9.15, -9.25], ["Zr", 2.35, -7.19, -9.17], ["Zr", -4.71, -16.21, -7.13], ["Zr", -2.3, -13.82, -6.87], ["Zr", 0.07, -11.55, -7.07], ["Zr", 2.37, -9.33, -7.15], ["Zr", 4.62, -6.96, -7.17], ["Zr", -2.48, -16.26, -4.81], ["Zr", -0.02, -13.77, -4.93], ["Zr", 2.29, -11.72, -4.7], ["Zr", 4.87, -9.53, -4.67], ["Zr", -2.31, -18.49, -2.57], ["Zr", 0.34, -16.53, -1.99], ["Zr", 2.48, -13.96, -2.32], ["Zr", 4.47, -11.61, -2.42], ["Zr", 0.22, -18.59, -0.04], ["Zr", 2.46, -16.25, 0.04], ["Zr", 4.67, -13.94, -0.21], ["Zr", 7.02, -11.62, -0.3], ["Zr", -4.64, -11.62, -7.06], ["Zr", -2.39, -9.35, -7.13], ["Zr", 0.0, -6.95, -7.09], ["Zr", 2.34, -4.76, -6.98], ["Zr", -4.46, -13.91, -4.75], ["Zr", -2.34, -11.6, -4.72], ["Zr", -0.04, -9.32, -5.15], ["Zr", 2.19, -6.81, -4.69], ["Zr", -4.7, -16.09, -2.33], ["Zr", -2.51, -13.7, -2.39], ["Zr", 0.02, -11.33, -2.34], ["Zr", 2.51, -9.33, -1.97], ["Zr", 4.65, -7.15, -2.02], ["Zr", -2.33, -16.1, 0.01], ["Zr", 0.03, -13.91, 0.13], ["Zr", 2.21, -11.67, -0.15], ["Zr", 4.73, -9.32, 0.11], ["Zr", -9.1, -9.29, -4.43], ["Zr", 0.04, -16.24, 2.3], ["Zr", 2.24, -14.05, 2.27], ["Zr", 4.72, -11.3, 2.68], ["Zr", -6.91, -11.36, -4.9], ["Zr", -4.69, -9.29, -4.64], ["Zr", -2.25, -7.3, -4.67], ["Zr", 0.13, -4.83, -4.89], ["Zr", -4.61, -11.58, -2.38], ["Zr", -2.51, -9.28, -2.12], ["Zr", -0.01, -7.03, -2.22], ["Zr", 2.37, -4.73, -2.31], ["Zr", -4.6, -13.94, -0.08], ["Zr", -2.33, -11.58, -0.03], ["Zr", 0.01, -9.31, 0.13], ["Zr", 2.31, -6.98, 0.02], ["Zr", -4.58, -16.1, 2.31], ["Zr", -2.28, -13.92, 2.31], ["Zr", -0.25, -11.57, 2.32], ["Zr", 2.33, -9.15, 2.4], ["Zr", 4.64, -6.96, 2.35], ["Zr", -2.32, -16.2, 4.46], ["Zr", 0.05, -13.87, 4.6], ["Zr", 2.43, -11.53, 4.66], ["Zr", 4.68, -9.18, 4.59], ["Zr", -6.95, -9.21, -2.3], ["Zr", -4.59, -7.01, -2.47], ["Zr", -2.38, -4.67, -2.17], ["Zr", 0.01, -2.16, -2.11], ["Zr", -6.95, -11.64, 0.03], ["Zr", -4.72, -9.42, -0.19], ["Zr", -2.18, -6.99, -0.02], ["Zr", 0.04, -4.71, 0.09], ["Zr", -4.62, -11.82, 2.26], ["Zr", -2.18, -9.23, 2.31], ["Zr", 0.0, -6.98, 2.34], ["Zr", 2.33, -4.67, 2.35], ["Zr", -4.6, -13.88, 4.65], ["Zr", -2.34, -11.56, 4.62], ["Zr", 0.01, -9.3, 4.64], ["Zr", -9.31, -9.49, -0.12], ["Zr", -6.77, -6.9, -0.23], ["Zr", -4.61, -4.87, -0.23], ["Zr", -2.09, -2.56, 0.02], ["Zr", 0.06, -23.1, -4.71], ["Zr", -7.17, -9.4, 2.09]]}, "notes_on_the_results": {"doubts": ["In the relaxation up to 15 of a cell's atoms on sites moved by over 0.6 Å, so many of its defects may have changed their form, and the name says only how they began."]}, "run_times": ["relaxations with the learned potential PET-MAD, and not DFT, 4 runs (208 atoms): 28 to 1,285 s each on 4 vCPUs (AMD EPYC).", "PBEsol relaxation, in VASP, 7 runs (208 atoms): 1,912 to 12,962 s each on 32 vCPUs (AMD EPYC, Intel Xeon).", "r²SCAN single point with optical matrix elements, in VASP, 6 runs (208 atoms): 1,809 to 7,437 s each on 32 vCPUs (AMD EPYC, Intel Xeon).", "PBEsol single point with optical matrix elements, in VASP, 6 runs (208 atoms): 1,784 to 5,128 s each on 32 vCPUs (AMD EPYC, Intel Xeon).", "LDA single point with optical matrix elements, in VASP, 6 runs (208 atoms): 1,758 to 2,540 s each on 32 vCPUs (AMD EPYC, Intel Xeon)."]}